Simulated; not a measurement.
{"series": "Core levels of the products of the adsorption of the hydrides of Ge, As, Se and Br on bare cubic TaN(100), distorted", "what_changes": "the element", "about": "These values are gathered from the members' own records, and the series may have further members that aren't given here. A pair of members is compared in the methods that have both. The methods disagree on it if two put it in opposite orders, each by more than any stated margin, and it's otherwise too close to tell if one is within that margin. Signs are counted likewise. A percentage is null where the mean size is within the margin. Agreement between methods doesn't show that they're right.", "quantities": [{"quantity": "shift of the named atom's line from the free molecule's, in eV", "methods_and_checks": ["Plane-wave PAW DFT in VASP 6.6.1, as the difference of total energies with and without a core hole, corrected on a surface for the hole's periodic images. Each functional takes the same structure, which r²SCAN+rVV10 in our DFT code relaxed, mostly from a learned potential's proposal. Each element's binding energies are tied to one measured line, so the functionals' agreement on their size shows little, and it's their changes between members that test them. The runs have a frozen core, and on our test molecules r²SCAN's 2p shifts of Al, Si, P and S were on average 6 to 7% larger than all-electron PySCF's, by up to 0.6 eV, and some metals' were off by as large a share or more. A small shift whose initial- and final-state parts nearly cancel can be off by a larger one. A member with unlike atoms of an element gives the sort that its note names. Unless the quantity names an element, that atom can be of another element from one member to the next, as the one that binds comes first. Outside metals each face has its own zero, its vacuum level, so a change of binding energy between faces includes that of their potentials, and spectra wouldn't show it as it stands. Members can differ in their site and coverage, and their own records have the known errors."], "members": [{"member": "AsH3", "note": "3d5/2 of As in AsH2, bonded to 2 H, and to 2 Ta of the surface; counted from free AsH3's As bonded to 3 H; its own record has a doubt; its sort is unchecked against measurements. Here the slab is probably too thin or too distorted, so Ta's lines may be off by 0.8 eV, which can be most of a shift, and others are less sure.", "r²SCAN": -3.82, "RPBE": -3.86, "PBEsol": -3.61}, {"member": "H2Se", "note": "3d5/2 of Se in HSe, bonded to H, and to 2 Ta of the surface; counted from free H2Se's Se bonded to 2 H; its own record has a doubt; its sort is unchecked against measurements. Here the slab is probably too thin or too distorted, so Ta's lines may be off by 0.8 eV, which can be most of a shift, and others are less sure.", "r²SCAN": -4.38, "RPBE": -4.42, "PBEsol": -4.17}, {"member": "HBr", "note": "3d5/2 of Br, bonded to Ta of the surface; counted from free HBr's Br bonded to H; its own record has a doubt; its sort is unchecked against measurements. Here the slab is probably too thin or too distorted, so Ta's lines may be off by 0.8 eV, which can be most of a shift, and others are less sure.", "r²SCAN": -5.27, "RPBE": -5.32, "PBEsol": -5.11}], "agreement": {"margin": 0.1, "all methods": {"on_each_member's_sign": {"agree": 3, "disagree": 0}, "on_each_pair's_order": {"agree": 3, "disagree": 0}}, "RPBE against r²SCAN": {"on_each_member's_sign": {"agree": 3, "disagree": 0}, "on_each_pair's_order": {"agree": 3, "disagree": 0}, "mean_difference": -0.0433, "mean_absolute_difference_as_percent_of_the_mean_size": 1.0, "mean_absolute_difference_in_changes_between_members_as_percent_of_their_mean_size": 0.7}, "PBEsol against r²SCAN": {"on_each_member's_sign": {"agree": 3, "disagree": 0}, "on_each_pair's_order": {"agree": 3, "disagree": 0}, "mean_difference": 0.193, "mean_absolute_difference_as_percent_of_the_mean_size": 4.3, "mean_absolute_difference_in_changes_between_members_as_percent_of_their_mean_size": 3.4}}}, {"quantity": "shift from the substrate's own line, of a surface atom that the species has changed, in eV", "methods_and_checks": ["Plane-wave PAW DFT in VASP 6.6.1, as the difference of total energies with and without a core hole, corrected on a surface for the hole's periodic images. Each functional takes the same structure, which r²SCAN+rVV10 in our DFT code relaxed, mostly from a learned potential's proposal. Each element's binding energies are tied to one measured line, so the functionals' agreement on their size shows little, and it's their changes between members that test them. The runs have a frozen core, and on our test molecules r²SCAN's 2p shifts of Al, Si, P and S were on average 6 to 7% larger than all-electron PySCF's, by up to 0.6 eV, and some metals' were off by as large a share or more. A small shift whose initial- and final-state parts nearly cancel can be off by a larger one. A member with unlike atoms of an element gives the sort that its note names. Unless the quantity names an element, that atom can be of another element from one member to the next, as the one that binds comes first. Outside metals each face has its own zero, its vacuum level, so a change of binding energy between faces includes that of their potentials, and spectra wouldn't show it as it stands. Members can differ in their site and coverage, and their own records have the known errors."], "members": [{"member": "AsH3", "note": "4f7/2 of surface Ta bonded to 5 N, and to As of the species; its own record has a doubt; its sort is unchecked against measurements. Here the slab is probably too thin or too distorted, so Ta's lines may be off by 0.8 eV, which can be most of a shift, and others are less sure.", "r²SCAN": -0.3, "RPBE": -0.33, "PBEsol": -0.33}, {"member": "H2Se", "note": "4f7/2 of surface Ta bonded to 5 N, and to Se of the species; its own record has a doubt; its sort is unchecked against measurements. Here the slab is probably too thin or too distorted, so Ta's lines may be off by 0.8 eV, which can be most of a shift, and others are less sure.", "r²SCAN": -0.22, "RPBE": -0.24, "PBEsol": -0.24}, {"member": "HBr", "note": "4f7/2 of surface Ta bonded to 5 N, and to Br of the species; its own record has a doubt; its sort is unchecked against measurements. Here the slab is probably too thin or too distorted, so Ta's lines may be off by 0.8 eV, which can be most of a shift, and others are less sure.", "r²SCAN": -0.03, "RPBE": -0.08, "PBEsol": -0.09}], "agreement": {"margin": 0.1, "all methods": {"on_each_member's_sign": {"agree": 2, "disagree": 0, "too_close_to_tell": 1}, "on_each_pair's_order": {"agree": 2, "disagree": 0, "too_close_to_tell": 1}}, "RPBE against r²SCAN": {"on_each_member's_sign": {"agree": 2, "disagree": 0, "too_close_to_tell": 1}, "on_each_pair's_order": {"agree": 2, "disagree": 0, "too_close_to_tell": 1}, "mean_difference": -0.0333, "mean_absolute_difference_as_percent_of_the_mean_size": 18.2, "mean_absolute_difference_in_changes_between_members_as_percent_of_their_mean_size": 11.1}, "PBEsol against r²SCAN": {"on_each_member's_sign": {"agree": 2, "disagree": 0, "too_close_to_tell": 1}, "on_each_pair's_order": {"agree": 2, "disagree": 0, "too_close_to_tell": 1}, "mean_difference": -0.0367, "mean_absolute_difference_as_percent_of_the_mean_size": 20.0, "mean_absolute_difference_in_changes_between_members_as_percent_of_their_mean_size": 14.8}}}]}